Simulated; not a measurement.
{"formula": "Sn6PTe3S2", "space_group": "C2/m", "property": "optical response and colour of a metal", "method": {"name": "r²SCAN+rVV10", "program": "dft", "known_error": "In our tests on 21 metals, its reflectance near 633 nm missed the measured one by 4 percentage points in the median, but by 19 to 28 in copper, TiN and AuAl₂, and in an earlier test by 38 in VN."}, "notes": ["The spectrum is that of independent particles, without local fields or spin–orbit coupling. The free electrons' damping isn't calculated, but taken as 0.1 eV. The transitions between bands are smeared by 0.1 eV, and their lifetimes, which would smooth peaks and dips, are left out.", "A reflectance is a flat surface's at normal incidence, and the colour is that of its mirror reflection in daylight. They and ε are means over polarisations. The film is free-standing and has that mean ε, and the sunlight is AM1.5G. The sphere is far smaller than the wavelength, and a value for a range is a mean over photon energy.", "The lowest plasmon is taken as the first energy at which ε₁ rises through zero with an ε₂ under 2, or under 5 if that zero is sharp. The strongest peak of energy loss can lie far higher. Over 8 eV ε₁ often grazes zero, so the plasmon can be many eV wide, and another zero could have counted. Its energy hasn't been tested against measurement."], "values": {"unscreened_plasma_energy_of_free_electrons_eV": 3.78, "least_unscreened_plasma_energy_over_polarisations_eV": 3.58, "polarisation_of_plasmon_and_onset": "none, as they are those of the mean ε", "lowest_plasmon_eV": 15.53, "interband_onset_eV": null, "reflectance_percent": {"450 nm": 67, "550 nm": 68, "633 nm": 69, "650 nm": 68}, "permittivity_at_633_nm": {"ε1": -2.9, "ε2": 52}, "interband_ε2": {"0.5 eV": 17, "0.75 eV": 6.7, "1 eV": 8.5, "1.25 eV": 23, "1.5 eV": 42, "2 eV": 50, "3 eV": 18, "5 eV": 4.4}, "plasmonic_quality_−ε1/ε2_at_633_nm": 0.06, "colour_CIELAB": {"L*": 86, "a*": 0, "b*": 1, "C*": 1}, "sunlight_absorbed_by_an_opaque_piece_percent": 38, "daylight_through_a_10_nm_film_percent": 10, "width_of_hyperbolic_range_eV": 0.0, "absorption_of_a_small_sphere_in_water_um2_per_um3": {"400 to 700 nm": 8.7, "700 to 1350 nm": 1.8}, "mean_interband_ε2_from_800_to_2500_nm": 17}, "structure": {"cell": {"a": 7.349, "b": 12.714, "c": 7.345, "beta": 109.33}, "sites": [["Sn", "4i", 0.2486, 0, 0.7744], ["Sn", "8j", 0.2355, 0.1619, 0.2189], ["P", "2a", 0, 0, 0], ["Te", "2d", 0, 0.5, 0.5], ["Te", "4h", 0, 0.1659, 0.5], ["S", "4g", 0, 0.3299, 0]], "relaxed_in": "r²SCAN+rVV10", "starting_structure": "a calculated one from the Alexandria database"}, "ground_state": {"method": "r²SCAN+rVV10", "program": "dft", "energy_above_hull_meV_per_atom": 71, "magnetic_order": "none"}, "notes_on_the_results": {"notes": ["The free electrons' plasma energy is 3.78 eV (4.0 at 30° from a, 3.8 at 50° from c and 3.6 along b). The mean ε₁ first rises through zero at 0.72 eV, but with an ε₂ of 11 that is too damped to count as a plasmon. The lowest zero that is sharp, or has little loss, is the plasmon at 15.53 eV.", "Up to 8 eV, the mean ε₂ of the transitions between bands has a local peak of 56 at 1.8 eV. It is already over 1 at 0.3 eV, the lowest energy that is looked at, so no onset is given. A clear window, in which it stays under 1 just above the plasmon, is looked for only where the plasmon lies under 5 eV.", "At 633 nm, by axis, ε is −4.9 + 52i along b, −4.1 + 53i at 4° from a and 0.23 + 53i nearly perpendicular to the ab plane.", "Between 0.5 and 5 eV, a small sphere of it in water absorbs with its most prominent peak at 0.71 eV, where its cross-section for each volume is 6.1 μm² per μm³ and ε is −2.5 + 11i for the polarisation that absorbs most. By 5 eV that cross-section has risen further, to 120. The sphere's plasmon needs ε₁ near −3.5 and a small ε₂.", "From 1.91 eV to 1.96 eV, ε₁ is negative for one polarisation and positive for another. But to count as hyperbolic it has to be larger in size than ε₂ in both, and no such range is 0.05 eV wide. Within that stretch it comes nearest at 1.93 eV, where ε is −2.4 + 54i along b and 3.2 + 54i perpendicular to the ab plane."]}, "run_times": {"this_property": ["r²SCAN+rVV10 single point with independent-particle optics (12 atoms, 192 k-points, 164 bands, k·p interpolation between the k-points): 66 s on 16 vCPUs (AMD EPYC)."]}}